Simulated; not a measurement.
{"formula": "Y2O2(O2)", "space_group": "C2/m", "property": "Seebeck coefficient against doping and temperature", "of": {"carriers": "electrons"}, "method": {"name": "Boltzmann equation at a constant relaxation time, on HSE06's bands with spin–orbit coupling", "program": "The DFT code and BoltzTraP2 26.3.1", "known_error": "In our only tests with gaps over 1 eV in r²SCAN, on three oxides and TiCoSb, whose gaps reach 2.2 eV, it fell short of all 14 measured coefficients, typically by a third. Our tests had bands that were fitted to HSE06's levels at fewer k-points."}, "notes": ["Each mass is that of one parabolic band with as many electrons and the same conductivity or Seebeck coefficient.", "The values without an axis are for grains of all orientations side by side. In so low a symmetry the axes are the conductivity's principal ones, which are found anew at each doping and temperature.", "While one sign of carrier conducts, the coefficient depends on how the relaxation time changes with energy, and not on its length. The second set of values has scattering in proportion to the density of states, which in doped crystals missed measurements by more, nearly always falling short, and sometimes had the wrong sign.", "Doping only moves the Fermi level in the static crystal's bands, which is crude at 10²¹ per cm³. Phonon drag and polarons are left out, and whether the crystal can be so doped or so heated isn't calculated.", "The remaining notes are on the crystal's structure and ground state.", "The gap in r²SCAN is typically 20 to 30% too narrow, by our tests."], "caution": "Some of these results are doubtful; see the notes after them.", "values": {"net_doping_per_cm3": [1e+18, 1e+19, 1e+20, 1e+21], "seebeck_coefficient_microvolt_per_K": {"300 K": [-616, -419, -230, -90], "600 K": [-723, -524, -329, -152], "900 K": [-777, -579, -381, -192]}, "seebeck_coefficient_with_scattering_by_density_of_states_microvolt_per_K": {"300 K": [-553, -356, -167, -44], "600 K": [-648, -450, -256, -88], "900 K": [-706, -507, -311, -127]}, "seebeck_coefficient_by_axis_microvolt_per_K": {"best conducting": {"300 K": [-618, -420, -232, -94], "600 K": [-728, -530, -334, -158], "900 K": [-784, -585, -388, -199]}, "second": {"300 K": [-610, -413, -224, -84], "600 K": [-711, -513, -317, -139], "900 K": [-761, -563, -366, -176]}, "third": {"300 K": [-637, -440, -251, -96], "600 K": [-742, -543, -347, -164], "900 K": [-795, -597, -399, -208]}}, "conductivity_over_relaxation_time_1e18_per_ohm_m_s": {"300 K": [0.025, 0.25, 2.4, 22], "600 K": [0.022, 0.22, 2.2, 20], "900 K": [0.019, 0.19, 1.9, 17]}, "conductivity_over_relaxation_time_by_axis_1e18_per_ohm_m_s": {"best conducting": {"300 K": [0.038, 0.38, 3.8, 36], "600 K": [0.035, 0.35, 3.5, 33], "900 K": [0.031, 0.31, 3.1, 29]}, "second": {"300 K": [0.03, 0.3, 2.9, 25], "600 K": [0.025, 0.25, 2.5, 21], "900 K": [0.02, 0.2, 2.0, 17]}, "third": {"300 K": [0.0058, 0.059, 0.6, 6.6], "600 K": [0.0062, 0.062, 0.62, 6.1], "900 K": [0.0057, 0.057, 0.57, 5.4]}}, "fermi_level_above_the_conduction_band_bottom_eV": {"300 K": [-0.12, -0.06, 0.01, 0.12], "600 K": [-0.3, -0.18, -0.06, 0.1], "900 K": [-0.51, -0.33, -0.15, 0.05]}, "conductivity_mass_in_electron_masses": {"300 K": [1.1, 1.1, 1.2, 1.3], "600 K": [1.3, 1.3, 1.3, 1.4], "900 K": [1.5, 1.5, 1.5, 1.6]}, "seebeck_mass_in_electron_masses": {"300 K": [2.6, 2.6, 2.7, 3.2], "600 K": [3.0, 3.0, 3.0, 3.1], "900 K": [3.0, 3.0, 3.0, 3.0]}, "highest_power_factor_over_relaxation_time_1e10_W_per_m_K2_s": {"300 K": 19, "600 K": 46, "900 K": 63}, "doping_at_that_power_factor_per_cm3": {"300 K": 7e+20, "600 K": 1e+21, "900 K": 1e+21}, "seebeck_coefficient_at_that_power_factor_microvolt_per_K": {"300 K": -105, "600 K": -152, "900 K": -192}, "gap_of_these_bands_eV": 5.73}, "structure": {"cell": {"a": 6.697, "b": 3.751, "c": 6.188, "beta": 96.79}, "sites": [["Y", "4i", 0.1875, 0, 0.2294], ["O", "4i", 0.1477, 0, 0.8546], ["O", "4i", 0.4104, 0, 0.559]], "relaxed_in": "r²SCAN", "starting_structure": "a calculated one from the Open Quantum Materials Database"}, "ground_state": {"method": "r²SCAN", "program": "dft", "energy_above_hull_meV_per_atom": 1, "magnetic_order": "none"}, "notes_on_the_results": {"notes": ["HSE06's levels were calculated at every k-point. A rough fit to them, from r²SCAN's bands, served only to choose the first of those k-points.", "The bands have a gap of 5.73 eV, against a gap of 4.36 eV in r²SCAN with spin–orbit coupling.", "Within 0.3 eV of their bottom, the conduction bands have minima at a point near k = (1, 0.28, −0.5) (2 valleys) and at the zone-boundary point k = (0, 0, 0.5) (one valley, 0.07 eV higher). Here k is in the reciprocal axes of the conventional cell. Valleys with a barrier of under 15 meV between them count as one. Where two bands cross, the interpolation can make the crossing look like a valley.", "The sums count the calculated bands' states within 1.2 eV of the band edges, with BoltzTraP2's limit on the Fermi function's argument (fd._FD_XMAX) set to 60. For the second set, our script finds the mean squared velocity at each energy in bins of 0.005 meV, on up to eight randomly shifted k-meshes.", "BoltzTraP2 interpolated the bands from 402 k-points that symmetry leaves distinct, and misses further points near the edges by about 1 meV. As a check, the sums were repeated with those further points in the interpolation, with other random shifts. That changes the given tables of Seebeck coefficients and conductivities by 1% or less, with a coefficient's size taken as at least 86 μV/K and at most 500.", "The highest power factor is sought among the dopings of 10¹⁷ to 10²¹ per cm³ that give the coefficient the carriers' own sign, and leave the Fermi level within 0.5 eV of the gap. At 600 and 900 K it is still rising at one of those limits."]}, "run_times": {"this_property": ["r²SCAN+SOC single point with band energies, 4 runs (6 atoms, 120 k-points): from 8 s (bands at 151 k-points) to 10 s (bands at 75 k-points) on 16 vCPUs (AMD EPYC), summing to 36 s.", "r²SCAN+SOC single point with band energies, 3 runs (6 atoms, 120 k-points): from 9 s (bands at 25 k-points) to 12 s (bands at 27 k-points) on 4 vCPUs (AMD EPYC), summing to 30 s.", "Gaussian-process model of a hybrid's correction to the bands, 5 runs: 1 to 2 s each on 4 vCPUs, summing to 7 s.", "HSE06+SOC single point with band energies, 7 runs (6 atoms, 75 k-points, light settings): from 29 s (bands at 20 k-points) to 6.4 min (bands at 246 k-points) on 16 vCPUs, summing to 15 min.", "BoltzTraP2, band interpolation and Boltzmann transport, 2 runs (6 atoms, 6 bands): 19 s (442 irreducible k-points) and 20 s (402 irreducible k-points) on 4 vCPUs (Intel Xeon).", "BoltzTraP2, band interpolation and search for valleys (6 atoms, 6 bands, 402 irreducible k-points): 3 s on 4 vCPUs (Intel Xeon).", "Together these used 4.4 vCPU-hours."]}}